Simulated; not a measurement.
{"formula": "C15H17IO3", "space_group": "P-1", "property": "spin–orbit splittings at the band edges", "method": {"name": "r²SCAN with spin–orbit coupling", "program": "dft", "known_error": "In our tests on 11 semiconductors with no atom heavier than tellurium, r²SCAN's split-off energies were typically 5% under the measured ones (in Carrier and Wei, arXiv:cond-mat/0403409), while its gaps are usually too narrow, and its spin splittings have had only one test against measurement (Sakano et al., arXiv:1205.3005)."}, "notes": ["The bands, and so the gap, were made self-consistent with spin–orbit coupling, with no atom moved.", "The crystal has an inversion, which with time reversal keeps every level twofold, so no band's spins are split.", "Coordinates of k are in the reciprocal axes of the conventional cell.", "The remaining notes are on the crystal's structure and ground state.", "In a crystal of molecules, the gap in r²SCAN+rVV10 was typically 35 to 45% narrower than by G₀W₀ in our tests."], "structure": {"cell": {"a": 7.907, "b": 8.842, "c": 10.623, "alpha": 73.2, "beta": 86.65, "gamma": 69.78}, "sites": [["C", "2i", 0.0077, 0.453, 0.2308], ["C", "2i", 0.0161, 0.3457, 0.3559], ["C", "2i", 0.1141, 0.6167, 0.5527], ["C", "2i", 0.1353, 0.3945, 0.8052], ["C", "2i", 0.1728, 0.9716, 0.8279], ["C", "2i", 0.2189, 0.7009, 0.998], ["C", "2i", 0.234, 0.7033, 0.3453], ["C", "2i", 0.2542, 0.462, 0.5884], ["C", "2i", 0.2641, 0.3536, 0.7142], ["C", "2i", 0.3095, 0.7957, 0.8882], ["C", "2i", 0.3623, 0.7031, 0.7828], ["C", "2i", 0.3904, 0.1427, 0.1554], ["C", "2i", 0.405, 0.1638, 0.2819], ["C", "2i", 0.4738, 0.7722, 0.6762], ["C", "2i", 0.4782, 0.8061, 0.9441], ["H", "2i", 0.0501, 0.9612, 0.7946], ["H", "2i", 0.1103, 0.4182, 0.162], ["H", "2i", 0.0997, 0.6914, 0.9582], ["H", "2i", 0.1456, 0.3085, 0.903], ["H", "2i", 0.137, 0.0407, 0.9014], ["H", "2i", 0.1749, 0.7674, 0.0726], ["H", "2i", 0.2029, 0.8185, 0.2644], ["H", "2i", 0.234, 0.5989, 0.3098], ["H", "2i", 0.2248, 0.045, 0.744], ["H", "2i", 0.2429, 0.7053, 0.735], ["H", "2i", 0.3105, 0.5737, 0.0458], ["H", "2i", 0.3545, 0.4253, 0.519], ["H", "2i", 0.3643, 0.6755, 0.3925], ["H", "2i", 0.3755, 0.2348, 0.7411], ["H", "2i", 0.4419, 0.57, 0.8275], ["H", "2i", 0.4405, 0.8929, 1.0047], ["H", "2i", 0.4421, 0.3175, -0.0093], ["O", "2i", 0.0945, 0.7356, 0.4362], ["O", "2i", 0.2769, 0.0923, 0.1221], ["O", "2i", 0.4573, 0.7668, 0.5619], ["I", "2i", 0.2212, 0.1065, 0.4187]], "relaxed_in": "r²SCAN+rVV10", "starting_structure": "a measured one from the Crystallography Open Database"}, "values": {"r²SCAN_gap_without_the_coupling_eV": 3.28, "r²SCAN_gap_with_the_coupling_eV": 3.27, "valence_top_at": "zone-boundary point k = (0.5, 0, 0)", "conduction_bottom_at": "zone-boundary point k = (0, 0, 0.5)", "valence_spin_splitting_meV": 0, "valence_spin_splitting_coefficient_α_eV_Å": 0, "conduction_spin_splitting_meV": 0, "conduction_spin_splitting_coefficient_α_eV_Å": 0}, "ground_state": {"method": "r²SCAN+rVV10", "program": "dft", "energy_above_hull_meV_per_atom": 227, "magnetic_order": "none"}, "notes_on_the_results": {"notes": ["Without the coupling, neither edge is a threefold level that lies clear of the other bands, so no split-off energy is given."]}, "run_times": {"this_property": ["r²SCAN single point, 2 runs (72 atoms): 9 s (18 k-points) and 52 s (75 k-points) on 16 vCPUs (Intel Xeon).", "r²SCAN single point with band energies, 3 runs (72 atoms, 18 k-points): from 25 s (bands at 15 k-points) to 51 s (bands at 95 k-points) on 16 vCPUs (Intel Xeon), summing to 1.8 min.", "r²SCAN+SOC single point with band energies (72 atoms, 18 k-points, with a search for the band edges over many further k-points): 41 s on 16 vCPUs (Intel Xeon).", "Together these used 56 vCPU-minutes."]}}